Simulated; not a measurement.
{"series": "On HfF₄(100), one Hf atom takes one OCH₃ after another", "what_changes": "their number", "about": "These values are gathered from the members' own records, and the series may have further members that aren't given here. A pair of members is compared in the methods that have both. The methods disagree on it if two put it in opposite orders, each by more than any stated margin, and it's otherwise too close to tell if one is within that margin. Signs are counted likewise. A percentage is null where the mean size is within the margin. Agreement between methods doesn't show that they're right.", "quantities": [{"quantity": "the energy to take up the last ligand from its acid, in eV", "methods_and_checks": ["A model of a step in thermal atomic layer etching. Materials and reagents are varied systematically, so this pair needn't be a known or workable etch. Each value is the energy of its equation's right side less the left, so a large positive one is a very unfavourable step. What isn't in square brackets is a gas. Each gas is the one written molecule, though some would condense or form dimers, as those of Al and Ga do strongly. Plane-wave PAW DFT, with no zero-point terms. Learned potentials proposed the structures, r²SCAN+rVV10 converged them, and any other method is a single point on those. RPBE has no dispersion term, so can put a state that dispersion binds, as it does a large adsorbed molecule, far too high. This sort missed our check against the temperatures at which chlorosilanes and TiCl₄ begin to etch fluoride powders, which tests only an order. Over 17 cases, the energy of an atom's whole removal from one flat face in r²SCAN+rVV10 put 28 of 38 like pairs (74%) in the measured order, where the mark was 75% and chance gives 50%. Those cases rest on seven slabs, and no other ligand or sort of surface was tested. With two or more ligands on the atom, one search alone can miss a far lower form. "], "members": [{"member": "1", "note": "[surface] + CH₃OH → [Hf with 1 OCH₃] + HF.", "r²SCAN+rVV10": -0.04, "HSE06-D3(BJ)": -0.1, "rev-vdW-DF2": -0.07, "RPBE": 0.15, "ωB97M-V": -0.07}, {"member": "2", "note": "[Hf with 1 OCH₃] + CH₃OH → [Hf with 2 OCH₃] + HF.", "r²SCAN+rVV10": 0.24, "HSE06-D3(BJ)": 0.23, "rev-vdW-DF2": 0.22, "RPBE": 0.53, "ωB97M-V": 0.21}, {"member": "3", "note": "[Hf with 2 OCH₃] + CH₃OH → [Hf with 3 OCH₃] + HF. By a learned potential, the surface with 3 OCH₃ on its Hf atom and 3 F fewer is metastable by about 0.3 eV.", "r²SCAN+rVV10": 0.41, "HSE06-D3(BJ)": 0.43, "rev-vdW-DF2": 0.44, "RPBE": 0.94, "ωB97M-V": 0.37}, {"member": "4", "note": "[Hf with 3 OCH₃] + CH₃OH → [Hf with 4 OCH₃] + HF. By a learned potential, the surface with 4 OCH₃ on its Hf atom and 4 F fewer is metastable by about 0.3 eV.", "r²SCAN+rVV10": 0.59, "HSE06-D3(BJ)": 0.53, "rev-vdW-DF2": 0.56, "RPBE": 0.87, "ωB97M-V": 0.57}], "agreement": {"margin": 0.03, "all methods but RPBE": {"on_each_member's_sign": {"agree": 4, "disagree": 0}, "on_each_pair's_order": {"agree": 6, "disagree": 0}}, "all methods": {"on_each_member's_sign": {"agree": 3, "disagree": 1}, "on_each_pair's_order": {"agree": 5, "disagree": 1}}, "HSE06-D3(BJ) against r²SCAN+rVV10": {"on_each_member's_sign": {"agree": 4, "disagree": 0}, "on_each_pair's_order": {"agree": 6, "disagree": 0}, "mean_difference": -0.0275, "mean_absolute_difference_as_percent_of_the_mean_size": 11.7, "mean_absolute_difference_in_changes_between_members_as_percent_of_their_mean_size": 14.1}, "rev-vdW-DF2 against r²SCAN+rVV10": {"on_each_member's_sign": {"agree": 4, "disagree": 0}, "on_each_pair's_order": {"agree": 6, "disagree": 0}, "mean_difference": -0.0125, "mean_absolute_difference_as_percent_of_the_mean_size": 8.6, "mean_absolute_difference_in_changes_between_members_as_percent_of_their_mean_size": 9.2}, "ωB97M-V against r²SCAN+rVV10": {"on_each_member's_sign": {"agree": 4, "disagree": 0}, "on_each_pair's_order": {"agree": 6, "disagree": 0}, "mean_difference": -0.03, "mean_absolute_difference_as_percent_of_the_mean_size": 9.4, "mean_absolute_difference_in_changes_between_members_as_percent_of_their_mean_size": 2.9}, "RPBE against r²SCAN+rVV10": {"on_each_member's_sign": {"agree": 3, "disagree": 1}, "on_each_pair's_order": {"agree": 5, "disagree": 1}, "mean_difference": 0.323, "mean_absolute_difference_as_percent_of_the_mean_size": 100.8, "mean_absolute_difference_in_changes_between_members_as_percent_of_their_mean_size": 50.0}}}, {"quantity": "the energy for the atom to leave with its ligands, in eV", "methods_and_checks": ["A model of a step in thermal atomic layer etching. Materials and reagents are varied systematically, so this pair needn't be a known or workable etch. Each value is the energy of its equation's right side less the left, so a large positive one is a very unfavourable step. What isn't in square brackets is a gas. Each gas is the one written molecule, though some would condense or form dimers, as those of Al and Ga do strongly. Plane-wave PAW DFT, with no zero-point terms. Learned potentials proposed the structures, r²SCAN+rVV10 converged them, and any other method is a single point on those. RPBE has no dispersion term, so can put a state that dispersion binds, as it does a large adsorbed molecule, far too high. This sort missed our check against the temperatures at which chlorosilanes and TiCl₄ begin to etch fluoride powders, which tests only an order. Over 17 cases, the energy of an atom's whole removal from one flat face in r²SCAN+rVV10 put 28 of 38 like pairs (74%) in the measured order, where the mark was 75% and chance gives 50%. Those cases rest on seven slabs, and no other ligand or sort of surface was tested. With two or more ligands on the atom, one search alone can miss a far lower form. "], "members": [{"member": "1", "note": "[Hf with 1 OCH₃] → [vacancy] + HfF₃(OCH₃).", "r²SCAN+rVV10": 4.05, "HSE06-D3(BJ)": 3.64, "rev-vdW-DF2": 3.1, "RPBE": 1.07, "ωB97M-V": 4.08}, {"member": "2", "note": "[Hf with 2 OCH₃] → [vacancy] + HfF₂(OCH₃)₂.", "r²SCAN+rVV10": 4.25, "HSE06-D3(BJ)": 3.8, "rev-vdW-DF2": 3.29, "RPBE": 1.04, "ωB97M-V": 4.29}, {"member": "3", "note": "[Hf with 3 OCH₃] → [vacancy] + HfF(OCH₃)₃. By a learned potential, the surface with 3 OCH₃ on its Hf atom and 3 F fewer is metastable by about 0.3 eV.", "r²SCAN+rVV10": 4.35, "HSE06-D3(BJ)": 3.83, "rev-vdW-DF2": 3.34, "RPBE": 0.66, "ωB97M-V": 4.4}, {"member": "4", "note": "[Hf with 4 OCH₃] → [vacancy] + Hf(OCH₃)₄. By a learned potential, the surface with 4 OCH₃ on its Hf atom and 4 F fewer is metastable by about 0.3 eV.", "r²SCAN+rVV10": 4.32, "HSE06-D3(BJ)": 3.82, "rev-vdW-DF2": 3.33, "RPBE": 0.42, "ωB97M-V": 4.37}], "agreement": {"margin": 0.03, "all methods but RPBE": {"on_each_member's_sign": {"agree": 4, "disagree": 0}, "on_each_pair's_order": {"agree": 3, "disagree": 0, "too_close_to_tell": 3}}, "all methods": {"on_each_member's_sign": {"agree": 4, "disagree": 0}, "on_each_pair's_order": {"agree": 0, "disagree": 4, "too_close_to_tell": 2}}, "HSE06-D3(BJ) against r²SCAN+rVV10": {"on_each_member's_sign": {"agree": 4, "disagree": 0}, "on_each_pair's_order": {"agree": 3, "disagree": 0, "too_close_to_tell": 3}, "mean_difference": -0.47, "mean_absolute_difference_as_percent_of_the_mean_size": 11.1, "mean_absolute_difference_in_changes_between_members_as_percent_of_their_mean_size": 39.2}, "rev-vdW-DF2 against r²SCAN+rVV10": {"on_each_member's_sign": {"agree": 4, "disagree": 0}, "on_each_pair's_order": {"agree": 5, "disagree": 0, "too_close_to_tell": 1}, "mean_difference": -0.977, "mean_absolute_difference_as_percent_of_the_mean_size": 23.0, "mean_absolute_difference_in_changes_between_members_as_percent_of_their_mean_size": 21.6}, "ωB97M-V against r²SCAN+rVV10": {"on_each_member's_sign": {"agree": 4, "disagree": 0}, "on_each_pair's_order": {"agree": 5, "disagree": 0, "too_close_to_tell": 1}, "mean_difference": 0.0425, "mean_absolute_difference_as_percent_of_the_mean_size": 1.0, "mean_absolute_difference_in_changes_between_members_as_percent_of_their_mean_size": 7.2}, "RPBE against r²SCAN+rVV10": {"on_each_member's_sign": {"agree": 4, "disagree": 0}, "on_each_pair's_order": {"agree": 0, "disagree": 4, "too_close_to_tell": 2}, "mean_difference": -3.44, "mean_absolute_difference_as_percent_of_the_mean_size": 81.2, "mean_absolute_difference_in_changes_between_members_as_percent_of_their_mean_size": 334.0}}}, {"quantity": "the energy of the whole removal from this site, in eV", "methods_and_checks": ["A model of a step in thermal atomic layer etching. Materials and reagents are varied systematically, so this pair needn't be a known or workable etch. Each value is the energy of its equation's right side less the left, so a large positive one is a very unfavourable step. What isn't in square brackets is a gas. Each gas is the one written molecule, though some would condense or form dimers, as those of Al and Ga do strongly. Plane-wave PAW DFT, with no zero-point terms. Learned potentials proposed the structures, r²SCAN+rVV10 converged them, and any other method is a single point on those. RPBE has no dispersion term, so can put a state that dispersion binds, as it does a large adsorbed molecule, far too high. This sort missed our check against the temperatures at which chlorosilanes and TiCl₄ begin to etch fluoride powders, which tests only an order. Over 17 cases, the energy of an atom's whole removal from one flat face in r²SCAN+rVV10 put 28 of 38 like pairs (74%) in the measured order, where the mark was 75% and chance gives 50%. Those cases rest on seven slabs, and no other ligand or sort of surface was tested. With two or more ligands on the atom, one search alone can miss a far lower form. "], "members": [{"member": "1", "note": "[surface] + CH₃OH → [vacancy] + HfF₃(OCH₃) + HF.", "r²SCAN+rVV10": 4.01, "HSE06-D3(BJ)": 3.54, "rev-vdW-DF2": 3.03, "RPBE": 1.22, "ωB97M-V": 4.02}, {"member": "2", "note": "[surface] + 2 CH₃OH → [vacancy] + HfF₂(OCH₃)₂ + 2 HF.", "r²SCAN+rVV10": 4.45, "HSE06-D3(BJ)": 3.94, "rev-vdW-DF2": 3.44, "RPBE": 1.72, "ωB97M-V": 4.44}, {"member": "3", "note": "[surface] + 3 CH₃OH → [vacancy] + HfF(OCH₃)₃ + 3 HF.", "r²SCAN+rVV10": 4.96, "HSE06-D3(BJ)": 4.41, "rev-vdW-DF2": 3.93, "RPBE": 2.28, "ωB97M-V": 4.92}, {"member": "4", "note": "[surface] + 4 CH₃OH → [vacancy] + Hf(OCH₃)₄ + 4 HF.", "r²SCAN+rVV10": 5.53, "HSE06-D3(BJ)": 4.93, "rev-vdW-DF2": 4.47, "RPBE": 2.91, "ωB97M-V": 5.46}], "agreement": {"margin": 0.03, "all methods but RPBE": {"on_each_member's_sign": {"agree": 4, "disagree": 0}, "on_each_pair's_order": {"agree": 6, "disagree": 0}}, "all methods": {"on_each_member's_sign": {"agree": 4, "disagree": 0}, "on_each_pair's_order": {"agree": 6, "disagree": 0}}, "HSE06-D3(BJ) against r²SCAN+rVV10": {"on_each_member's_sign": {"agree": 4, "disagree": 0}, "on_each_pair's_order": {"agree": 6, "disagree": 0}, "mean_difference": -0.533, "mean_absolute_difference_as_percent_of_the_mean_size": 11.2, "mean_absolute_difference_in_changes_between_members_as_percent_of_their_mean_size": 8.5}, "rev-vdW-DF2 against r²SCAN+rVV10": {"on_each_member's_sign": {"agree": 4, "disagree": 0}, "on_each_pair's_order": {"agree": 6, "disagree": 0}, "mean_difference": -1.02, "mean_absolute_difference_as_percent_of_the_mean_size": 21.5, "mean_absolute_difference_in_changes_between_members_as_percent_of_their_mean_size": 5.1}, "ωB97M-V against r²SCAN+rVV10": {"on_each_member's_sign": {"agree": 4, "disagree": 0}, "on_each_pair's_order": {"agree": 6, "disagree": 0}, "mean_difference": -0.0275, "mean_absolute_difference_as_percent_of_the_mean_size": 0.7, "mean_absolute_difference_in_changes_between_members_as_percent_of_their_mean_size": 5.3}, "RPBE against r²SCAN+rVV10": {"on_each_member's_sign": {"agree": 4, "disagree": 0}, "on_each_pair's_order": {"agree": 6, "disagree": 0}, "mean_difference": -2.71, "mean_absolute_difference_as_percent_of_the_mean_size": 57.1, "mean_absolute_difference_in_changes_between_members_as_percent_of_their_mean_size": 11.0}}}, {"quantity": "the energy of the whole removal from the bulk crystal, in eV", "methods_and_checks": ["A model of a step in thermal atomic layer etching. Materials and reagents are varied systematically, so this pair needn't be a known or workable etch. Each value is the energy of its equation's right side less the left, so a large positive one is a very unfavourable step. What isn't in square brackets is a gas. Each gas is the one written molecule, though some would condense or form dimers, as those of Al and Ga do strongly. Plane-wave PAW DFT, with no zero-point terms. Learned potentials proposed the structures, r²SCAN+rVV10 converged them, and any other method is a single point on those. RPBE has no dispersion term, so can put a state that dispersion binds, as it does a large adsorbed molecule, far too high. This sort missed our check against the temperatures at which chlorosilanes and TiCl₄ begin to etch fluoride powders, which tests only an order. Over 17 cases, the energy of an atom's whole removal from one flat face in r²SCAN+rVV10 put 28 of 38 like pairs (74%) in the measured order, where the mark was 75% and chance gives 50%. Those cases rest on seven slabs, and no other ligand or sort of surface was tested. With two or more ligands on the atom, one search alone can miss a far lower form. "], "members": [{"member": "1", "note": "[Hf's share of the crystal] + CH₃OH → HfF₃(OCH₃) + HF.", "r²SCAN+rVV10": 3.09, "HSE06-D3(BJ)": 2.7, "rev-vdW-DF2": 2.31, "RPBE": 0.9, "ωB97M-V": 3.1}, {"member": "2", "note": "[Hf's share of the crystal] + 2 CH₃OH → HfF₂(OCH₃)₂ + 2 HF.", "r²SCAN+rVV10": 3.53, "HSE06-D3(BJ)": 3.1, "rev-vdW-DF2": 2.73, "RPBE": 1.4, "ωB97M-V": 3.52}, {"member": "3", "note": "[Hf's share of the crystal] + 3 CH₃OH → HfF(OCH₃)₃ + 3 HF.", "r²SCAN+rVV10": 4.04, "HSE06-D3(BJ)": 3.56, "rev-vdW-DF2": 3.21, "RPBE": 1.96, "ωB97M-V": 4.01}, {"member": "4", "note": "[Hf's share of the crystal] + 4 CH₃OH → Hf(OCH₃)₄ + 4 HF.", "r²SCAN+rVV10": 4.61, "HSE06-D3(BJ)": 4.08, "rev-vdW-DF2": 3.75, "RPBE": 2.59, "ωB97M-V": 4.55}], "agreement": {"margin": 0.03, "all methods but RPBE": {"on_each_member's_sign": {"agree": 4, "disagree": 0}, "on_each_pair's_order": {"agree": 6, "disagree": 0}}, "all methods": {"on_each_member's_sign": {"agree": 4, "disagree": 0}, "on_each_pair's_order": {"agree": 6, "disagree": 0}}, "HSE06-D3(BJ) against r²SCAN+rVV10": {"on_each_member's_sign": {"agree": 4, "disagree": 0}, "on_each_pair's_order": {"agree": 6, "disagree": 0}, "mean_difference": -0.457, "mean_absolute_difference_as_percent_of_the_mean_size": 12.0, "mean_absolute_difference_in_changes_between_members_as_percent_of_their_mean_size": 9.3}, "rev-vdW-DF2 against r²SCAN+rVV10": {"on_each_member's_sign": {"agree": 4, "disagree": 0}, "on_each_pair's_order": {"agree": 6, "disagree": 0}, "mean_difference": -0.818, "mean_absolute_difference_as_percent_of_the_mean_size": 21.4, "mean_absolute_difference_in_changes_between_members_as_percent_of_their_mean_size": 5.3}, "ωB97M-V against r²SCAN+rVV10": {"on_each_member's_sign": {"agree": 4, "disagree": 0}, "on_each_pair's_order": {"agree": 6, "disagree": 0}, "mean_difference": -0.0225, "mean_absolute_difference_as_percent_of_the_mean_size": 0.7, "mean_absolute_difference_in_changes_between_members_as_percent_of_their_mean_size": 4.5}, "RPBE against r²SCAN+rVV10": {"on_each_member's_sign": {"agree": 4, "disagree": 0}, "on_each_pair's_order": {"agree": 6, "disagree": 0}, "mean_difference": -2.1, "mean_absolute_difference_as_percent_of_the_mean_size": 55.1, "mean_absolute_difference_in_changes_between_members_as_percent_of_their_mean_size": 11.0}}}, {"quantity": "the energy to take up the last ligand from another reagent, in eV", "methods_and_checks": ["A model of a step in thermal atomic layer etching. Materials and reagents are varied systematically, so this pair needn't be a known or workable etch. Each value is the energy of its equation's right side less the left, so a large positive one is a very unfavourable step. What isn't in square brackets is a gas. Each gas is the one written molecule, though some would condense or form dimers, as those of Al and Ga do strongly. Plane-wave PAW DFT, with no zero-point terms. Learned potentials proposed the structures, r²SCAN+rVV10 converged them, and any other method is a single point on those. RPBE has no dispersion term, so can put a state that dispersion binds, as it does a large adsorbed molecule, far too high. This sort missed our check against the temperatures at which chlorosilanes and TiCl₄ begin to etch fluoride powders, which tests only an order. Over 17 cases, the energy of an atom's whole removal from one flat face in r²SCAN+rVV10 put 28 of 38 like pairs (74%) in the measured order, where the mark was 75% and chance gives 50%. Those cases rest on seven slabs, and no other ligand or sort of surface was tested. With two or more ligands on the atom, one search alone can miss a far lower form. "], "members": [{"member": "1", "note": "[surface] + Si(CH₃)₃(OCH₃) → [Hf with 1 OCH₃] + SiF(CH₃)₃.", "r²SCAN+rVV10": -0.59, "HSE06-D3(BJ)": -0.6, "rev-vdW-DF2": -0.57, "RPBE": -0.47, "ωB97M-V": -0.58}, {"member": "2", "note": "[Hf with 1 OCH₃] + Si(CH₃)₃(OCH₃) → [Hf with 2 OCH₃] + SiF(CH₃)₃.", "r²SCAN+rVV10": -0.31, "HSE06-D3(BJ)": -0.28, "rev-vdW-DF2": -0.29, "RPBE": -0.08, "ωB97M-V": -0.3}, {"member": "3", "note": "[Hf with 2 OCH₃] + Si(CH₃)₃(OCH₃) → [Hf with 3 OCH₃] + SiF(CH₃)₃. By a learned potential, the surface with 3 OCH₃ on its Hf atom and 3 F fewer is metastable by about 0.3 eV.", "r²SCAN+rVV10": -0.13, "HSE06-D3(BJ)": -0.07, "rev-vdW-DF2": -0.07, "RPBE": 0.32, "ωB97M-V": -0.14}, {"member": "4", "note": "[Hf with 3 OCH₃] + Si(CH₃)₃(OCH₃) → [Hf with 4 OCH₃] + SiF(CH₃)₃. By a learned potential, the surface with 4 OCH₃ on its Hf atom and 4 F fewer is metastable by about 0.3 eV.", "r²SCAN+rVV10": 0.05, "HSE06-D3(BJ)": 0.03, "rev-vdW-DF2": 0.06, "RPBE": 0.25, "ωB97M-V": 0.06}], "agreement": {"margin": 0.03, "all methods but RPBE": {"on_each_member's_sign": {"agree": 3, "disagree": 0, "too_close_to_tell": 1}, "on_each_pair's_order": {"agree": 6, "disagree": 0}}, "all methods": {"on_each_member's_sign": {"agree": 2, "disagree": 1, "too_close_to_tell": 1}, "on_each_pair's_order": {"agree": 5, "disagree": 1}}, "HSE06-D3(BJ) against r²SCAN+rVV10": {"on_each_member's_sign": {"agree": 3, "disagree": 0, "too_close_to_tell": 1}, "on_each_pair's_order": {"agree": 6, "disagree": 0}, "mean_difference": 0.015, "mean_absolute_difference_as_percent_of_the_mean_size": 11.1, "mean_absolute_difference_in_changes_between_members_as_percent_of_their_mean_size": 13.3}, "rev-vdW-DF2 against r²SCAN+rVV10": {"on_each_member's_sign": {"agree": 4, "disagree": 0}, "on_each_pair's_order": {"agree": 6, "disagree": 0}, "mean_difference": 0.0275, "mean_absolute_difference_as_percent_of_the_mean_size": 10.2, "mean_absolute_difference_in_changes_between_members_as_percent_of_their_mean_size": 7.1}, "ωB97M-V against r²SCAN+rVV10": {"on_each_member's_sign": {"agree": 4, "disagree": 0}, "on_each_pair's_order": {"agree": 6, "disagree": 0}, "mean_difference": 0.005, "mean_absolute_difference_as_percent_of_the_mean_size": 3.7, "mean_absolute_difference_in_changes_between_members_as_percent_of_their_mean_size": 2.9}, "RPBE against r²SCAN+rVV10": {"on_each_member's_sign": {"agree": 3, "disagree": 1}, "on_each_pair's_order": {"agree": 5, "disagree": 1}, "mean_difference": 0.25, "mean_absolute_difference_as_percent_of_the_mean_size": 92.6, "mean_absolute_difference_in_changes_between_members_as_percent_of_their_mean_size": 48.6}}}, {"quantity": "the energy of the whole removal from this site by that reagent, in eV", "methods_and_checks": ["A model of a step in thermal atomic layer etching. Materials and reagents are varied systematically, so this pair needn't be a known or workable etch. Each value is the energy of its equation's right side less the left, so a large positive one is a very unfavourable step. What isn't in square brackets is a gas. Each gas is the one written molecule, though some would condense or form dimers, as those of Al and Ga do strongly. Plane-wave PAW DFT, with no zero-point terms. Learned potentials proposed the structures, r²SCAN+rVV10 converged them, and any other method is a single point on those. RPBE has no dispersion term, so can put a state that dispersion binds, as it does a large adsorbed molecule, far too high. This sort missed our check against the temperatures at which chlorosilanes and TiCl₄ begin to etch fluoride powders, which tests only an order. Over 17 cases, the energy of an atom's whole removal from one flat face in r²SCAN+rVV10 put 28 of 38 like pairs (74%) in the measured order, where the mark was 75% and chance gives 50%. Those cases rest on seven slabs, and no other ligand or sort of surface was tested. With two or more ligands on the atom, one search alone can miss a far lower form. "], "members": [{"member": "1", "note": "[surface] + Si(CH₃)₃(OCH₃) → [vacancy] + HfF₃(OCH₃) + SiF(CH₃)₃.", "r²SCAN+rVV10": 3.46, "HSE06-D3(BJ)": 3.03, "rev-vdW-DF2": 2.52, "RPBE": 0.61, "ωB97M-V": 3.5}, {"member": "2", "note": "[surface] + 2 Si(CH₃)₃(OCH₃) → [vacancy] + HfF₂(OCH₃)₂ + 2 SiF(CH₃)₃.", "r²SCAN+rVV10": 3.36, "HSE06-D3(BJ)": 2.92, "rev-vdW-DF2": 2.44, "RPBE": 0.49, "ωB97M-V": 3.4}, {"member": "3", "note": "[surface] + 3 Si(CH₃)₃(OCH₃) → [vacancy] + HfF(OCH₃)₃ + 3 SiF(CH₃)₃.", "r²SCAN+rVV10": 3.32, "HSE06-D3(BJ)": 2.88, "rev-vdW-DF2": 2.42, "RPBE": 0.44, "ωB97M-V": 3.37}, {"member": "4", "note": "[surface] + 4 Si(CH₃)₃(OCH₃) → [vacancy] + Hf(OCH₃)₄ + 4 SiF(CH₃)₃.", "r²SCAN+rVV10": 3.34, "HSE06-D3(BJ)": 2.9, "rev-vdW-DF2": 2.46, "RPBE": 0.45, "ωB97M-V": 3.4}], "agreement": {"margin": 0.03, "all methods but RPBE": {"on_each_member's_sign": {"agree": 4, "disagree": 0}, "on_each_pair's_order": {"agree": 3, "disagree": 0, "too_close_to_tell": 3}}, "all methods": {"on_each_member's_sign": {"agree": 4, "disagree": 0}, "on_each_pair's_order": {"agree": 3, "disagree": 0, "too_close_to_tell": 3}}, "HSE06-D3(BJ) against r²SCAN+rVV10": {"on_each_member's_sign": {"agree": 4, "disagree": 0}, "on_each_pair's_order": {"agree": 4, "disagree": 0, "too_close_to_tell": 2}, "mean_difference": -0.438, "mean_absolute_difference_as_percent_of_the_mean_size": 13.0, "mean_absolute_difference_in_changes_between_members_as_percent_of_their_mean_size": 6.8}, "rev-vdW-DF2 against r²SCAN+rVV10": {"on_each_member's_sign": {"agree": 4, "disagree": 0}, "on_each_pair's_order": {"agree": 3, "disagree": 0, "too_close_to_tell": 3}, "mean_difference": -0.91, "mean_absolute_difference_as_percent_of_the_mean_size": 27.0, "mean_absolute_difference_in_changes_between_members_as_percent_of_their_mean_size": 45.5}, "ωB97M-V against r²SCAN+rVV10": {"on_each_member's_sign": {"agree": 4, "disagree": 0}, "on_each_pair's_order": {"agree": 3, "disagree": 0, "too_close_to_tell": 3}, "mean_difference": 0.0475, "mean_absolute_difference_as_percent_of_the_mean_size": 1.4, "mean_absolute_difference_in_changes_between_members_as_percent_of_their_mean_size": 15.9}, "RPBE against r²SCAN+rVV10": {"on_each_member's_sign": {"agree": 4, "disagree": 0}, "on_each_pair's_order": {"agree": 4, "disagree": 0, "too_close_to_tell": 2}, "mean_difference": -2.87, "mean_absolute_difference_as_percent_of_the_mean_size": 85.2, "mean_absolute_difference_in_changes_between_members_as_percent_of_their_mean_size": 29.5}}}]}